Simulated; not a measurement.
{"formula": "Y3RhO6", "space_group": "R-3", "property": "lattice thermal conductivity", "of": {"temperature_K": 600}, "method": {"name": "the phonons' Boltzmann equation with three-phonon, four-phonon and isotope scattering, and wave-like tunnelling between branches, on forces from r²SCAN", "program": "The DFT code, phono3py 4.13 and FourPhonon 1.3, with our own scripts for the force constants", "known_error": "In our test of r²SCAN near 300 K on 44 crystals that are bonded in three dimensions, it lay typically 13% above single crystals' measured values and 50% above polycrystals', and one in ten was off by a factor of 2."}, "notes": ["The crystal is taken as perfectly ordered, and any mixing of its elements on one kind of site, as in a solid solution, would usually lower the conductivity, and greatly if their masses differ widely.", "The conductivity is a mean over directions, for the perfect lattice as it is at 0 K, whether or not that survives to this temperature.", "The force constants were fitted to the forces in 70 randomly displaced supercells, with Born charges found by perturbation theory with r²SCAN.", "The strongest bonds set the cubic forces' share, which says little of a loosely held atom.", "The carriers' medians are weighted by the heat that each mode carries, and that of the free path needn't be the product of the other two. These medians follow whichever modes still carry the heat, so more scattering can raise them.", "Branches are counted from the lowest at each wavevector.", "The phonons' mesh has 375 wavevectors, and a listed mode's share of the heat is that of all its equivalent wavevectors together. The modes nearest Γ also stand for the longer waves that the mesh misses, so their shares, and those of the lowest frequencies, depend on the mesh.", "Tunnelling between branches is in the conductivity, and is left out of the shares of the heat and of the medians.", "An element's sites are numbered in the order in which the structure lists them.", "Wavevectors q are in the reciprocal axes of the conventional cell.", "The remaining notes are on the crystal's structure and ground state.", "In our tests on compounds of Rh, Ir, Pd, Pt or Au with oxygen or a halogen, the gap in r²SCAN was typically 30 to 50% narrower than HSE06's, which may itself be too wide."], "values": {"conductivity_W_per_m_K": 5.8, "conductivity_by_axis_W_per_m_K": {"a": 6.5, "b": 6.5, "c": 4.4}, "isotopically_pure_conductivity_W_per_m_K": 5.8, "conductivity_in_100_nm_grains_W_per_m_K": 4.0, "conductivity_by_axis_within_one_100_nm_grain_W_per_m_K": {"a": 4.5, "b": 4.5, "c": 3.0}, "frequency_below_which_heat_is_carried_in_100_nm_grains_cm-1": {"50%": 77, "90%": 201}, "percent_of_heat_by_the_lowest_three_branches_in_100_nm_grains": 66, "lattice_thermal_diffusivity_mm2_per_s": 2.0, "isochoric_heat_capacity_MJ_per_m3_K": 2.85, "heat_carriers": {"median_free_path_nm": 38, "median_speed_km_per_s": 3.1, "median_lifetime_ps": 11, "percent_of_heat_capacity_that_carries_half_the_heat": 0.59}, "frequency_below_which_heat_is_carried_cm-1": {"50%": 64, "90%": 177}, "percent_of_heat_by_frequency_cm-1": {"0 to 25": 4, "25 to 50": 29, "50 to 75": 30, "75 to 100": 12, "100 to 125": 7, "125 to 150": 5, "150 to 175": 3, "175 to 200": 3, "200 to 225": 3, "over 225": 4}, "percent_of_heat_by_branch": {"1": 23, "2": 28, "3": 26, "4": 3, "5": 2, "6": 1, "7 to 60": 17}, "modes_that_carry_the_most_heat": [{"branch": 3, "at": "q = (1/5, 0, 0)", "equivalent_wavevectors": 6, "frequency_cm-1": 55, "speed_km_per_s": 6.7, "lifetime_ps": 20, "percent_of_heat": 8.2}, {"branch": 2, "at": "q = (1/5, 0, 0)", "equivalent_wavevectors": 6, "frequency_cm-1": 29, "speed_km_per_s": 3.5, "lifetime_ps": 42, "percent_of_heat": 4.9}, {"branch": 3, "at": "q = (0, 1/5, 1/5)", "equivalent_wavevectors": 6, "frequency_cm-1": 67, "speed_km_per_s": 6.4, "lifetime_ps": 15, "percent_of_heat": 4.4}, {"branch": 1, "at": "q = (1/5, 0, 0)", "equivalent_wavevectors": 6, "frequency_cm-1": 25, "speed_km_per_s": 3.0, "lifetime_ps": 51, "percent_of_heat": 4.3}, {"branch": 3, "at": "q = (1/5, 0, 1/5)", "equivalent_wavevectors": 6, "frequency_cm-1": 67, "speed_km_per_s": 6.3, "lifetime_ps": 12, "percent_of_heat": 3.4}, {"branch": 2, "at": "q = (1/5, 0, 1/5)", "equivalent_wavevectors": 6, "frequency_cm-1": 35, "speed_km_per_s": 3.4, "lifetime_ps": 36, "percent_of_heat": 3.0}, {"branch": 2, "at": "q = (0, 0, 1/5)", "equivalent_wavevectors": 2, "frequency_cm-1": 20, "speed_km_per_s": 3.1, "lifetime_ps": 95, "percent_of_heat": 2.2}, {"branch": 1, "at": "q = (0, 0, 1/5)", "equivalent_wavevectors": 2, "frequency_cm-1": 20, "speed_km_per_s": 3.1, "lifetime_ps": 95, "percent_of_heat": 2.2}], "heat_capacity_weighted_anharmonic_linewidth_percent_of_frequency": 2.5, "cubic_forces_at_classical_thermal_displacements_percent_of_harmonic": 22, "four_phonon_percent_of_heat_carrying_phonons_scattering": 5, "tunnelling_percent_of_conductivity": 11}, "structure": {"cell": {"a": 9.46, "c": 10.572}, "sites": [["Y", "18f", 0.0439, 0.2668, 0.1982], ["Rh", "3a", 0, 0, 0], ["Rh", "3b", 0, 0, 0.5], ["O", "18f", 0.0291, 0.1885, 0.885], ["O", "18f", 0.0296, 0.207, 0.4025]], "relaxed_in": "r²SCAN", "starting_structure": "a calculated one from the Alexandria database"}, "ground_state": {"method": "r²SCAN", "program": "dft", "energy_above_hull_meV_per_atom": 32, "magnetic_order": "none"}, "notes_on_the_results": {"notes": ["The conductivity would be 5% higher without four-phonon scattering, and unchanged in the relaxation-time approximation.", "Our own correction for the longest sound waves, which phono3py's mesh samples poorly, gives 15% of the conductivity.", "The grains' walls are taken to scatter every phonon. The conductivity in grains includes 0.64 W/(m K) of tunnelling, which was calculated again with the walls' scattering added to the modes' widths. The values by axis within one grain include tunnelling.", "Tunnelling isn't calculated again for the mean values without four-phonon scattering and with one isotope of each element, but is held at 0.63 W/(m K).", "By the fitted force constants, the lowest optical mode at Γ is 116 cm⁻¹, with 78% of its kinetic energy on Y and 16% on O; and the lowest mode of the waves that double the cell, at q = (1/2, 0, 1/2), is 64 cm⁻¹, with 66% of its kinetic energy on Y, 18% on O (12% on O2) and 16% on Rh (16% on Rh2). A mode can be low because its atoms are heavy, so these shares needn't show which atom is held most loosely.", "A separate calculation of its harmonic spectrum, by frozen waves, found no imaginary mode at its own wavevectors."]}, "run_times": {"this_property": ["Drawing of randomly displaced supercells: 2 s on 4 vCPUs (AMD EPYC).", "r²SCAN single point, 68 runs: from 7 s (80 atoms, 4 k-points) to 25 s (100 atoms, 2×2×2 k-mesh) on 16 vCPUs, summing to 15 min.", "r²SCAN single point, 6 runs (60 atoms, 4 k-points): 17 to 21 s each on 4 vCPUs (AMD EPYC), summing to 2.0 min.", "r²SCAN DFPT permittivity and Born charges with their ground state (20 atoms, 54 k-points, further k-points of its own for the field's response): 15 s on 16 vCPUs (AMD EPYC).", "phono3py and FourPhonon, phonon Boltzmann transport with three-phonon scattering and randomly sampled four-phonon processes, after a fit of force constants to given forces (20 atoms, 375 three-phonon q-points): 6.9 min on 16 vCPUs (AMD EPYC).", "Together these used 6.1 vCPU-hours."]}}